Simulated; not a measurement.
{"formula": "Ti2MnPt", "space_group": "P4/mmm", "property": "orbital make-up of the electronic states", "method": {"name": "r²SCAN, with Löwdin's projections of the states", "program": "our DFT code", "known_error": "In our tests on 61 crystals, our DFT code and VASP agreed within 0.05 eV on a centre and 1 point on a share nine times in ten, but another choice of orbitals often changes a share by 10 to 60% of itself, and typically moves a centre by 0.1 eV, or by 0.3 for an early metal's d and 0.7 for a metal's p."}, "notes": ["Our DFT code projects the states on free atoms' orbitals, made orthogonal by Löwdin's method, and our own script averages over energy, so counts and shares are approximate.", "A shell's centre is the mean energy of the middle 80% of its filled states, over all its element's atoms, and its marks are the means around their 10% and 90% points. Its count includes its share of the bonds, so a formally empty shell has one too.", "Energies are from the Fermi level, and states are counted down to −12 eV, or −17 for Ti 3d. A shell may have gaps between its marks, so its centre is a mean and needn't be a level. Weight in a distant band can pull a mark far out, and the centre too.", "Densities of states are of both spins, and are converged to about 5%, except beside narrow peaks and in dips. Those at the Fermi level are averaged over about 0.1 eV, so beside a steep edge they take in its tail.", "The rest of the states lies in shells that aren't named, such as most elements' outer s, or in no orbital, as between the atoms. Most metals' empty p shells aren't projected on, so their neighbours' counts and shares take in part of that weight.", "These states are calculated without spin–orbit coupling, which would split Pt 5d.", "The remaining notes are on the crystal's structure and ground state.", "r²SCAN can give a metal moments that are too large, or that the real one lacks, and can choose the wrong order."], "caution": "The crystal's structure or ground state is in some doubt; see the notes after the results.", "structure": {"cell": {"a": 4.299, "c": 3.29}, "sites": [["Ti", "2e", 0, 0.5, 0.5], ["Mn", "1a", 0, 0, 0], ["Pt", "1c", 0.5, 0.5, 0]], "relaxed_in": "r²SCAN", "starting_structure": "a calculated one from the Alexandria database"}, "values": {"filled_shells": {"Ti 3d": {"electrons_per_atom": 2.9, "centre_eV": -2.12, "lower_mark_eV": -5.0, "upper_mark_eV": -0.3}, "Mn 3d": {"electrons_per_atom": 5.8, "centre_eV": -2.22, "lower_mark_eV": -3.8, "upper_mark_eV": -0.5}, "Pt 5d": {"electrons_per_atom": 8.9, "centre_eV": -4.53, "lower_mark_eV": -5.4, "upper_mark_eV": -2.7}}, "states_at_the_fermi_level_per_eV_per_atom": 0.84, "mean_states_per_eV_per_atom_in_ranges_from_the_fermi_level": {"−1.5 to 0 eV": 0.8, "−0.3 to 0 eV": 0.83, "0 to 0.3 eV": 1.02, "0 to 1.5 eV": 1.16}, "shares_at_the_fermi_level_percent": {"Ti 3d": 54, "Mn 3d": 21, "Pt 5d": 10, "the rest": 15}, "states_at_the_fermi_level_per_eV_per_atom_of_its_element": {"Ti 3d": 0.91, "Mn 3d": 0.72, "Pt 5d": 0.33}}, "ground_state": {"method": "r²SCAN", "program": "our DFT code", "energy_above_hull_meV_per_atom": 64, "magnetic_order": "ferrimagnetic"}, "notes_on_the_results": {"notes": ["Within 1.5 eV of the Fermi level the density of states, per eV and atom and averaged over about 0.1 eV, is highest (1.32) at +1.00 eV. Within 1.5 eV of the Fermi level it is lowest (0.48) at −1.25 eV.", "The remaining notes are on the crystal's structure and ground state.", "Another structure of this formula, one from OQMD in space group P4/mmm too but with its atoms arranged differently, lies 43 meV per atom below the crystal."]}, "run_times": {"this_property": ["Our DFT code, r²SCAN single point with density of states (4 atoms, 704 k-points, 4,500-point k-mesh for the density of states, spin-polarised): 1.7 min on 4 vCPUs (Intel Xeon)."]}}